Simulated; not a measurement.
{"formula": "AgSBr3", "space_group": "P-1", "property": "Bader charges", "method": {"name": "r²SCAN+rVV10, with Bader's analysis of the density", "program": "our DFT code", "known_error": "In our tests on over 100 crystals, our DFT code's and VASP's mean charges of an element differed by 0.01 e in the median, and by about 0.3 e at most, in perchlorates, where our DFT code's match a calculation with all the electrons."}, "notes": ["Sites are numbered by element in the order of the structure's list, and are given only where an element's atoms differ by 0.05 e or more.", "A Bader charge is not an oxidation state: in a salt it's usually smaller, and in an alloy it also counts how the atoms share the space.", "Our own script averages the atoms' charges, and gives any maximum of the density on a bond between two like atoms of a non-metal or metalloid to those atoms.", "Electrons between the atoms, as in an electride, count as an atom's unless the density has a maximum there.", "The remaining notes are on the crystal's structure and ground state.", "Without a U, r²SCAN+rVV10 can turn an insulating oxide or halide with moments into a metal.", "r²SCAN+rVV10 can give a metal moments that are too large, or that the real one lacks, and can choose the wrong order."], "caution": "The crystal's structure or ground state is in some doubt; see the notes after the results.", "values": {"mean_charges_e": {"Ag": 0.6, "S": 0.13, "Br": -0.24}, "charges_of_unlike_sites_e": {"Br1": -0.39, "Br2": 0.04, "Br3": -0.39}, "mean_basin_volumes_Å3": {"Ag": 18.7, "S": 23.4, "Br": 31.8}}, "structure": {"cell": {"a": 3.998, "b": 5.438, "c": 12.707, "alpha": 93.06, "beta": 92.5, "gamma": 93.59}, "sites": [["Ag", "2i", 0.2017, 0.2413, 0.4105], ["S", "2i", 0.1142, 0.4419, 0.0652], ["Br", "2i", 0.1852, 0.7439, 0.4267], ["Br", "2i", 0.3153, 0.8063, 0.1415], ["Br", "2i", 0.3904, 0.7618, 0.7425]], "relaxed_in": "r²SCAN+rVV10", "starting_structure": "a calculated one from the Alexandria database"}, "ground_state": {"method": "r²SCAN+rVV10", "program": "our DFT code", "energy_above_hull_meV_per_atom": 48, "magnetic_order": "ferromagnetic", "kind_of_order_is_decided_in_this_method": false}, "notes_on_the_results": {"notes": ["The remaining notes are on the crystal's structure and ground state.", "The magnetic order is undecided, since the lowest states are too close to rank with confidence."]}, "run_times": {"this_property": ["Our DFT code, r²SCAN+rVV10 single point with Bader charges (10 atoms, 352 k-points, spin-polarised): 31 s on 16 vCPUs (AMD EPYC)."]}}